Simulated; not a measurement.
{"formula": "Cr2OSe", "space_group": "P2_1/m", "property": "band gap and magnetic moments under pressure", "method": {"name": "r²SCAN, from cells of slightly less and more volume with the shape and atoms relaxed, at 0 K", "program": "dft", "known_error": "In our tests of r²SCAN on nine mostly stiff crystals without moments, the gap's dE/d ln V was on average 1.0 eV from the measured one and its dE/dP 7 meV per GPa, though a soft crystal's error per GPa can be many times that, and those tests say nothing of a magnet's slopes."}, "notes": ["The remaining notes are on the crystal's structure and ground state.", "r²SCAN can choose the wrong magnetic order, or give one to a crystal that really has none.", "r²SCAN puts the magnetic metals Cr, Fe and Co too low in energy beside many of their compounds, so this crystal's energy above the hull may be too high."], "caution": "Some of these results are doubtful; see the notes after them.", "values": {"gap_slope_with_pressure_meV_per_GPa": null, "gap_slope_with_log_volume_eV": null, "least_direct_gap_slope_with_log_volume_eV": 3.7, "log_moment_slope_with_log_volume": 0.26, "hydrostatic_bulk_modulus_GPa": 82.4}, "structure": {"cell": {"a": 3.355, "b": 6.203, "c": 6.087, "beta": 104.39}, "sites": [["Cr", "2a", 0, 0, 0], ["Cr", "2e", 0.3191, 0.25, 0.5908], ["O", "2e", 0.9178, 0.25, 0.7922], ["Se", "2e", 0.6737, 0.25, 0.2616]], "relaxed_in": "r²SCAN", "starting_structure": "a calculated one from the Open Quantum Materials Database"}, "ground_state": {"method": "r²SCAN", "program": "dft", "energy_above_hull_meV_per_atom": 166, "band_gap_eV": 0.51, "magnetic_order": "antiferromagnetic"}, "notes_on_the_results": {"notes": ["With 2% less and more volume (steps of 0.02 in ln V), and the shape and atoms relaxed, in the same magnetic order, the pressure changes by +1.75 and −1.55 GPa, which is a bulk modulus of 82.4 GPa. Each 1% of volume changes a by 0.25%, b by 0.53% and c by 0.12%, and the angles too.", "The r²SCAN gap changes by −82 meV when squeezed and by +66 meV when stretched. Those make no single slope, as the top of the valence bands moves to another k-point when squeezed. The squeezed side alone gives a dE/d ln V of 4.11 eV and the stretched side 3.30, and neither counts as a result.", "The least direct gap changes by −71 meV when squeezed and by +78 meV when stretched, so its dE/d ln V is 3.70 eV and its dE/dP is −45.0 meV per GPa.", "The integral of the spin density's size, which is 1.96 μB per atom, changes by −0.54% when squeezed and by +0.50% when stretched, so d ln m/d ln V is 0.26.", "The remaining notes are on the crystal's structure and ground state.", "The crystal's relaxation began in space group Cmcm with 8 atoms in the primitive cell, and didn't keep that symmetry.", "Without a U, the gap in r²SCAN of a compound with moments on an open d shell can be several times too narrow."]}, "run_times": {"this_property": ["r²SCAN relaxation in a fixed cell, 7 runs (16 atoms, 150 k-points, spin-polarised): from 16 s (2 steps) to 33 s (5 steps) on 16 vCPUs, summing to 2.8 min.", "r²SCAN single point with band energies, 3 runs (16 atoms, 150 k-points, spin-polarised): from 16 s to 18 s (both of those: bands at 51 k-points) on 16 vCPUs (AMD EPYC), summing to 51 s.", "Together these used 59 vCPU-minutes."]}}